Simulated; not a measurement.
{"formula": "Nb7Te6", "space_group": "P-1", "property": "orbital make-up of the electronic states", "method": {"name": "r²SCAN, with Löwdin's projections of the states", "program": "our DFT code", "known_error": "In our tests on 61 crystals, our DFT code and VASP agreed within 0.05 eV on a centre and 1 point on a share nine times in ten, but another choice of orbitals often changes a share by 10 to 60% of itself, and typically moves a centre by 0.1 eV, or by 0.3 for an early metal's d and 0.7 for a metal's p."}, "notes": ["Our DFT code projects the states on free atoms' orbitals, made orthogonal by Löwdin's method, and our own script averages over energy, so counts and shares are approximate.", "A shell's centre is the mean energy of the middle 80% of its filled states, over all its element's atoms, and its marks are the means around their 10% and 90% points. Its count includes its share of the bonds, so a formally empty shell has one too.", "Energies are from the Fermi level, and states are counted down to −17 eV. A shell may have gaps between its marks, so its centre is a mean and needn't be a level. Weight in a distant band can pull a mark far out, and the centre too.", "Densities of states are of both spins, and are converged to about 5%, except beside narrow peaks and in dips. Those at the Fermi level are averaged over about 0.1 eV, so beside a steep edge they take in its tail.", "The rest of the states lies in shells that aren't named, such as most elements' outer s, or in no orbital, as between the atoms. Most metals' empty p shells aren't projected on, so their neighbours' counts and shares take in part of that weight.", "These states are calculated without spin–orbit coupling, which would split Te 5p."], "structure": {"cell": {"a": 10.487, "b": 10.858, "c": 11.654, "alpha": 110.94, "beta": 90.28, "gamma": 90.09}, "sites": [["Nb", "2i", 0.0647, 0.3702, 0.1953], ["Nb", "2i", 0.0639, 0.3722, 0.8885], ["Nb", "2i", 0.0763, 0.3582, 0.534], ["Nb", "2i", 0.1361, 0.0666, 0.0919], ["Nb", "2i", 0.1419, 0.0679, 0.7923], ["Nb", "2i", 0.1612, 0.0959, 0.4418], ["Nb", "2i", 0.2482, 0.2533, 0.3062], ["Nb", "2i", 0.2479, 0.2537, 0.0074], ["Nb", "2i", 0.2473, 0.2449, 0.6868], ["Nb", "2i", 0.3377, 0.4042, 0.5545], ["Nb", "2i", 0.3525, 0.4245, 0.8939], ["Nb", "2i", 0.4209, 0.146, 0.4605], ["Nb", "2i", 0.4286, 0.1357, 0.8186], ["Nb", "2i", 0.4364, 0.1319, 0.1126], ["Te", "2i", 0.0211, 0.825, 0.3531], ["Te", "2i", 0.0387, 0.8118, 0.0217], ["Te", "2i", 0.0245, 0.8126, 0.694], ["Te", "2i", 0.1819, 0.5293, 0.7643], ["Te", "2i", 0.1845, 0.5315, 0.421], ["Te", "2i", 0.1946, 0.54, 0.1025], ["Te", "2i", 0.3126, 0.9482, 0.903], ["Te", "2i", 0.3173, 0.968, 0.5796], ["Te", "2i", 0.3159, 0.9697, 0.2314], ["Te", "2i", 0.4793, 0.6896, 0.3064], ["Te", "2i", 0.4811, 0.6715, 0.9662], ["Te", "2i", 0.4852, 0.6745, 0.6482]], "relaxed_in": "r²SCAN", "starting_structure": "a calculated one from the Materials Project"}, "values": {"filled_shells": {"Nb 4d": {"electrons_per_atom": 4.4, "centre_eV": -2.34, "lower_mark_eV": -5.8, "upper_mark_eV": -0.6}, "Te 5s": {"electrons_per_atom": 1.7, "centre_eV": -12.24, "lower_mark_eV": -12.9, "upper_mark_eV": -8.9}, "Te 5p": {"electrons_per_atom": 4.2, "centre_eV": -3.99, "lower_mark_eV": -5.7, "upper_mark_eV": -1.8}}, "states_at_the_fermi_level_per_eV_per_atom": 0.44, "mean_states_per_eV_per_atom_in_ranges_from_the_fermi_level": {"−1.5 to 0 eV": 0.73, "−0.3 to 0 eV": 0.48, "0 to 0.3 eV": 0.46, "0 to 1.5 eV": 0.63}, "shares_at_the_fermi_level_percent": {"Nb 4d": 79, "Te 5p": 16, "Te 5s": 1, "the rest": 4}, "states_at_the_fermi_level_per_eV_per_atom_of_its_element": {"Nb 4d": 0.64, "Te 5s": 0.008, "Te 5p": 0.15}}, "ground_state": {"method": "r²SCAN", "program": "our DFT code", "energy_above_hull_meV_per_atom": 1, "magnetic_order": "none"}, "notes_on_the_results": {"notes": ["Within 1.5 eV of the Fermi level the density of states, per eV and atom and averaged over about 0.1 eV, is highest (1.02) at −1.30 eV. It stays above half of that from −2.68 to −0.23 eV, which reaches beyond those 1.5 eV. Within 1.5 eV of the Fermi level it is lowest (0.44) at the Fermi level."]}, "run_times": {"this_property": ["Our DFT code, r²SCAN single point with density of states (52 atoms, 4×4×4 k-mesh, 294-point k-mesh for the density of states): 12 min on 16 vCPUs (AMD EPYC)."]}}